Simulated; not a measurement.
{"formula": "CsNiRuCl6", "space_group": "P312", "property": "band gap", "method": {"name": "HSE06, without phonons or spin–orbit coupling", "program": "dft", "known_error": "In our tests on 44 magnetic insulators of 3d metals, HSE06 missed the measured gap, mostly an edge of absorption, by 0.7 eV on average, and was usually too wide."}, "notes": ["Whether the gap is direct is judged in the zone of the magnetic cell, which is twice as large as the crystal's primitive cell and folds its bands.", "An atomic sphere holds only a third to three quarters of a 4d or 5d ion's spin.", "The remaining notes are on the crystal's structure and ground state.", "r²SCAN+U+rVV10 can choose the wrong magnetic order, or give one to a crystal that really has none."], "caution": "The crystal's structure or ground state is in some doubt; see the notes after the results.", "structure": {"cell": {"a": 6.153, "c": 7.85}, "sites": [["Cs", "1a", 0, 0, 0], ["Ni", "1d", "1/3", "2/3", 0.5], ["Ru", "1f", "2/3", "1/3", 0.5], ["Cl", "6l", 0.3657, 0.005, 0.3279]], "relaxed_in": "r²SCAN+U+rVV10 (U = 2.4 eV on Ni)", "starting_structure": "a calculated one from the Alexandria database"}, "values": {"band_gap_eV": 2.12, "gap_type": "direct", "least_direct_gap_eV": 2.12, "sizes_of_the_largest_moments_within_atomic_spheres_μB": {"Ni": 1.69, "Ru": 0.74}}, "ground_state": {"method": "r²SCAN+U+rVV10", "program": "dft", "energy_above_hull_meV_per_atom": 58, "band_gap_eV": 0.64, "magnetic_order": "antiferromagnetic"}, "notes_on_the_results": {"notes": ["The remaining notes are on the crystal's structure and ground state.", "In its magnetic order, a distortion strains the crystal by up to 0.6% and shifts atoms by up to 0.02 Å, which is averaged out in the structure that is given.", "The ground state leaves out spin–orbit coupling, which is strong on Ru, and can change or remove the moments, and with them the order and any gap."]}, "run_times": {"this_property": ["HSE06 single point with band energies (18 atoms, 20 k-points, bands at 7 k-points, spin-polarised): 78 s on 16 vCPUs (AMD EPYC)."]}}